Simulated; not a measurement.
{"series": "Defects on a site of Al in B2 RuAl", "what_changes": "the guest", "about": "These values are gathered from the members' own records, and the series may have further members that aren't given here. A pair of members is compared in the methods that have both. The methods disagree on it if two put it in opposite orders, each by more than any stated margin, and it's otherwise too close to tell if one is within that margin. Signs are counted likewise. A percentage is null where the mean size is within the margin. Agreement between methods doesn't show that they're right.", "quantities": [{"quantity": "the relaxation volume, in Å³", "methods_and_checks": ["Plane-wave PAW DFT, from supercells' stresses, with each method on its own lattice. On about 4×4×4 k-points the main method (PBEsol, or RPBE in Fe, Co and Ni) missed 63 measured volumes of solutes and vacancies in elemental metals by just over 25% of their mean size on average, with every clear sign right, which narrowly fails a mark that was set beforehand. It was worst in iron and for both vacancies that were checked, whose contractions came out about twice the measured ones. No compound was checked. The series' departures from straight lines depend on the k-mesh, and are unsure."], "members": [{"member": "Ag on a site of Al", "PBEsol": 4.0, "r²SCAN": 4.3, "RPBE": 4.8}, {"member": "Au on a site of Al", "PBEsol": 4.7, "r²SCAN": 5.0, "RPBE": 5.3}, {"member": "Be on a site of Al", "PBEsol": -4.6, "r²SCAN": -4.5, "RPBE": -4.8}, {"member": "Cd on a site of Al", "PBEsol": 5.9, "r²SCAN": 6.2, "RPBE": 6.9}, {"member": "Co on a site of Al", "PBEsol": -2.3, "r²SCAN": -1.1, "RPBE": -1.6}, {"member": "Cr on a site of Al", "PBEsol": -1.6, "r²SCAN": -1.4, "RPBE": -1.6}, {"member": "Cu on a site of Al", "PBEsol": -1.5, "r²SCAN": -1.4, "RPBE": -1.0}, {"member": "Fe on a site of Al", "PBEsol": -1.7, "r²SCAN": -1.0, "RPBE": -1.3}, {"member": "Ga on a site of Al", "PBEsol": 0.3, "r²SCAN": 0.3, "RPBE": 0.6}, {"member": "Ge on a site of Al", "PBEsol": 0.0, "r²SCAN": 0.0, "RPBE": 0.2}, {"member": "Hf on a site of Al", "PBEsol": 7.3, "r²SCAN": 7.7, "RPBE": 8.0}, {"member": "In on a site of Al", "PBEsol": 6.6, "r²SCAN": 6.9, "RPBE": 7.4}, {"member": "Ir on a site of Al", "PBEsol": 2.4, "r²SCAN": 2.9, "RPBE": 2.6}, {"member": "Li on a site of Al", "PBEsol": -1.6, "r²SCAN": -1.5, "RPBE": -1.2}, {"member": "Mg on a site of Al", "PBEsol": 2.9, "r²SCAN": 2.9, "RPBE": 3.4}, {"member": "Mn on a site of Al", "PBEsol": -1.2, "r²SCAN": -0.2, "RPBE": -0.8}, {"member": "Mo on a site of Al", "PBEsol": 2.8, "r²SCAN": 3.2, "RPBE": 2.8}, {"member": "Nb on a site of Al", "PBEsol": 4.8, "r²SCAN": 5.3, "RPBE": 5.1}, {"member": "Ni on a site of Al", "PBEsol": -2.5, "r²SCAN": -2.4, "RPBE": -2.2}, {"member": "P on a site of Al", "PBEsol": -3.1, "r²SCAN": -3.0, "RPBE": -3.3}, {"member": "Pd on a site of Al", "PBEsol": 2.4, "r²SCAN": 2.7, "RPBE": 2.9}, {"member": "Pt on a site of Al", "PBEsol": 3.2, "r²SCAN": 3.5, "RPBE": 3.5}, {"member": "Re on a site of Al", "PBEsol": 2.1, "r²SCAN": 2.4, "RPBE": 2.0}, {"member": "Rh on a site of Al", "PBEsol": 1.7, "r²SCAN": 2.0, "RPBE": 2.0}, {"member": "Ru on a site of Al", "PBEsol": 1.9, "r²SCAN": 2.4, "RPBE": 2.2}, {"member": "S on a site of Al", "PBEsol": -2.7, "r²SCAN": -2.2, "RPBE": -2.5}, {"member": "Sb on a site of Al", "PBEsol": 6.0, "r²SCAN": 6.2, "RPBE": 6.4}, {"member": "Sc on a site of Al", "PBEsol": 5.6, "r²SCAN": 6.2, "RPBE": 6.5}, {"member": "Si on a site of Al", "PBEsol": -2.3, "r²SCAN": -2.4, "RPBE": -2.5}, {"member": "Sn on a site of Al", "PBEsol": 6.4, "r²SCAN": 6.6, "RPBE": 6.9}, {"member": "Ta on a site of Al", "PBEsol": 4.9, "r²SCAN": 5.2, "RPBE": 5.1}, {"member": "Ti on a site of Al", "PBEsol": 1.9, "r²SCAN": 2.3, "RPBE": 2.3}, {"member": "W on a site of Al", "PBEsol": 3.1, "r²SCAN": 3.4, "RPBE": 3.1}, {"member": "Y on a site of Al", "PBEsol": 11.4, "r²SCAN": 12.3, "RPBE": 12.9}, {"member": "Zn on a site of Al", "PBEsol": 0.0, "r²SCAN": 0.1, "RPBE": 0.5}, {"member": "Zr on a site of Al", "PBEsol": 7.9, "r²SCAN": 8.6, "RPBE": 8.6}, {"member": "a vacancy of Al", "PBEsol": -6.1, "r²SCAN": -4.5, "RPBE": -5.9}, {"member": "vanadium on a site of Al", "PBEsol": -0.4, "r²SCAN": -0.1, "RPBE": -0.3}], "agreement": {"margin": 0.7, "all methods": {"on_each_member's_sign": {"agree": 33, "disagree": 0, "too_close_to_tell": 5}, "on_each_pair's_order": {"agree": 609, "disagree": 0, "too_close_to_tell": 94}}, "r²SCAN against PBEsol": {"on_each_member's_sign": {"agree": 33, "disagree": 0, "too_close_to_tell": 5}, "on_each_pair's_order": {"agree": 616, "disagree": 0, "too_close_to_tell": 87}, "mean_difference": 0.376, "mean_absolute_difference_as_percent_of_the_mean_size": 11.0, "mean_absolute_difference_in_changes_between_members_as_percent_of_their_mean_size": 7.9}, "RPBE against PBEsol": {"on_each_member's_sign": {"agree": 34, "disagree": 0, "too_close_to_tell": 4}, "on_each_pair's_order": {"agree": 620, "disagree": 0, "too_close_to_tell": 83}, "mean_difference": 0.379, "mean_absolute_difference_as_percent_of_the_mean_size": 12.0, "mean_absolute_difference_in_changes_between_members_as_percent_of_their_mean_size": 8.7}}}]}